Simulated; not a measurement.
{"formula": "Er2Rh3Ge5", "space_group": "C2/c", "property": "plasma frequency and Fermi velocity", "method": {"name": "r²SCAN", "program": "Our DFT code and BoltzTraP2 26.3.1", "known_error": "In our tests on 28 metals, its plasma frequencies missed the measured ones by 13% in the median and were mostly too high, most of all in the magnets Fe and FeSn, at 1.7 and 2.6 times the measured."}, "notes": ["BoltzTraP2 interpolated the bands from 3682 irreducible k-points. The sums over the Fermi surface are at 300 K, without spin–orbit coupling. The plasma frequency is Drude's, unscreened. All electrons are taken to have one mean free path λ, which isn't calculated. Correlations that make electrons heavier are left out.", "The remaining notes are on the crystal's structure and ground state.", "Er is calculated as trivalent, with its 4f electrons held in the core, so their moment and levels are left out. Its PAW file is pslibrary's, regenerated with an added f projector that was set by agreement with VASP."], "values": {"plasma_frequency_eV": 2.33, "rms_fermi_velocity_1e5_m_per_s": 2.85, "resistivity_times_mean_free_path_1e-16_ohm_m2": 29.3, "lowest_plasma_frequency_eV": 2.11, "highest_plasma_frequency_eV": 2.57, "resistivity_times_mean_free_path_along_best_axis_1e-16_ohm_m2": 22.6, "resistivity_times_mean_free_path_along_worst_axis_1e-16_ohm_m2": 39.6}, "structure": {"cell": {"a": 11.292, "b": 12.035, "c": 5.828, "beta": 118.22}, "sites": [["Er", "8f", 0.2296, 0.1384, 0.2329], ["Rh", "4e", 0, 0.5021, 0.25], ["Rh", "8f", 0.0996, 0.1424, 0.6224], ["Ge", "4e", 0, 0.011, 0.25], ["Ge", "4e", 0, 0.2778, 0.25], ["Ge", "4e", 0, 0.7091, 0.25], ["Ge", "8f", 0.1684, 0.4042, 0.1679]], "relaxed_in": "r²SCAN", "starting_structure": "a calculated one from the Materials Project"}, "ground_state": {"method": "r²SCAN", "program": "our DFT code", "energy_above_hull_meV_per_atom": 9, "magnetic_order_without_4f_moments": "none"}, "notes_on_the_results": {"notes": ["The plasma frequency is 2.57 eV along b, 2.31 at 20° from a and 2.11 at 20° from the normal to the ab plane, with a root mean square of 2.33. On their own k-mesh, these sums have 0.45 states per eV and atom at the Fermi level.", "The resistivity times λ is 22.6 × 10⁻¹⁶ Ω m² along b, 30.5 at 12° from [10−1] and 39.6 at 27° from [101], with a harmonic mean of 29.3."]}, "run_times": {"this_property": ["Our DFT code, r²SCAN single point with band energies, 13 runs (20 atoms, 144 k-points): from 24 s (bands at 72 k-points) to 2.9 min (bands at 920 k-points) on 16 vCPUs (AMD EPYC), summing to 19 min.", "BoltzTraP2, band interpolation and Boltzmann transport, 4 runs (20 atoms, 6 bands): from 3 s (491 irreducible k-points) to 7 s (1,264 irreducible k-points) on 4 vCPUs (Intel Xeon), summing to 19 s.", "BoltzTraP2, band interpolation and Boltzmann transport (20 atoms, 6 bands, 3,682 irreducible k-points): 46 s on 32 vCPUs (AMD EPYC).", "Together these used 5.5 vCPU-hours."]}}